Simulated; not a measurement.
{"formula": "V2OF5", "space_group": "Pc", "property": "Bader charges", "method": {"name": "r²SCAN+U (U = 1 eV on V), with Bader's analysis of the density", "program": "our DFT code", "known_error": "In our tests on over 100 crystals, our DFT code's and VASP's mean charges of an element differed by 0.01 e in the median, and by about 0.3 e at most, in perchlorates, where our DFT code's match a calculation with all the electrons."}, "notes": ["Sites are numbered by element in the order of the structure's list, and are given only where an element's atoms differ by 0.05 e or more.", "A Bader charge is not an oxidation state: in a salt it's usually smaller, and in an alloy it also counts how the atoms share the space.", "Our own script averages the atoms' charges, and gives any maximum of the density on a bond between two like atoms of a non-metal or metalloid to those atoms.", "The remaining notes are on the crystal's structure and ground state.", "In our tests on five chlorides and bromides, the gap in r²SCAN with a U was up to 1.5 eV too narrow. We have tested no fluoride, whose gap may be several eV too narrow.", "r²SCAN+U can choose the wrong magnetic order, or give one to a crystal that really has none."], "structure": {"cell": {"a": 5.293, "b": 5.103, "c": 7.413, "beta": 93.36}, "sites": [["V", "2a", 0, 0.0017, 0], ["V", "2a", 0.4735, 0.4825, 0.995], ["O", "2a", 0.217, 0.3036, 0.9602], ["F", "2a", 0.3031, 0.196, 0.5548], ["F", "2a", 0.5097, 0.3935, 0.2518], ["F", "2a", 0.7003, 0.1963, 0.9456], ["F", "2a", 0.79, 0.3083, 0.5496], ["F", "2a", 0.9996, 0.1044, 0.2511]], "relaxed_in": "r²SCAN+U (U = 1 eV on V)", "starting_structure": "a calculated one from the Materials Project"}, "values": {"mean_charges_e": {"V": 2.24, "O": -0.9, "F": -0.71}, "charges_of_unlike_sites_e": {"V1": 2.18, "V2": 2.3}, "mean_basin_volumes_Å3": {"V": 7.3, "O": 14.9, "F": 14.0}}, "ground_state": {"method": "r²SCAN+U", "program": "our DFT code", "energy_above_hull_meV_per_atom": 6, "magnetic_order": "ferromagnetic"}, "notes_on_the_results": {"notes": ["The remaining notes are on the crystal's structure and ground state.", "The crystal lies 6 meV per atom above another structure of this formula, one from the Materials Project in space group P3_2."]}, "run_times": {"this_property": ["Our DFT code, r²SCAN+U single point with Bader charges (16 atoms, 192 k-points, spin-polarised): 60 s on 16 vCPUs (Intel Xeon)."]}}